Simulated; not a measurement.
{"formula": "FrLi(NH2)2", "space_group": "P6_222", "property": "electric field gradients and quadrupole couplings", "method": {"name": "r²SCAN", "program": "dft", "known_error": "In our tests on 74 crystals, 83 quadrupole couplings of various elements lay typically 10% from the measured ones, and within 25% four times in five, though small ones can be far off."}, "notes": ["The gradients are for atoms at rest. Vzz is the tensor's principal value of largest size. A coupling is the size of eQVzz/h, for the isotope's tabulated quadrupole moment Q (Stone, IAEA, INDC(NDS)-0833, 2021).", "We haven't compared a gradient at Fr with measurement, so the known error doesn't cover it.", "Our tests had no ²H, and no ¹⁴N in a molecule. Where water or a CH₃, NH₃ or NH₄ group turns, a measured coupling is an average, and can be far smaller.", "The values leave out spin–orbit coupling.", "The remaining notes are on the crystal's structure and ground state.", "Nearly all the compounds of Fr from which the hull is built are copies of like elements' compounds, so a missing competing phase is likelier than usual.", "The gap in r²SCAN is typically 20 to 30% too narrow, by our tests."], "structure": {"cell": {"a": 6.431, "c": 8.409}, "sites": [["Fr", "3c", 0.5, 0, 0], ["Li", "3b", 0, 0, 0.5], ["N", "6i", 0.1414, 0.2828, 0], ["H", "12k", 0.0933, 0.397, 0.0504]], "relaxed_in": "r²SCAN", "starting_structure": "a guess, made by putting other elements into another crystal's structure, with its cell estimated from like compounds, by learned potentials and a fit to DFT's volumes"}, "values": {"sites": {"Fr": {"Vzz_1e21_V_per_m2": 28.3, "asymmetry": 0.25}, "Li": {"Vzz_1e21_V_per_m2": 0.158, "asymmetry": 0.62, "isotope": "7Li", "quadrupole_coupling_size_MHz": 0.152, "highest_NQR_line_MHz": 0.081}, "N": {"Vzz_1e21_V_per_m2": -7.84, "asymmetry": 0.74, "Vzz_axis": "at 89° to the line to its nearest atom, an H", "isotope": "14N", "quadrupole_coupling_size_MHz": 3.87, "highest_NQR_line_MHz": 3.63}, "H": {"Vzz_1e21_V_per_m2": 3.9, "asymmetry": 0.12, "isotope": "2H", "quadrupole_coupling_size_MHz": 0.269, "highest_NQR_line_MHz": 0.21}}}, "ground_state": {"method": "r²SCAN", "program": "dft", "energy_above_hull_meV_per_atom": 0, "magnetic_order": "none"}, "notes_on_the_results": {"notes": ["By Löwdin's projections, N's p orbital along the axis of Vzz holds 1.85 electrons, and the two across it 1.38 each on average. These counts move charge from anions to cations, so they compare only between sites with like neighbours, and to about 0.03 electron. In our tests such counts followed large changes of a gradient, but not always those of about 10%."]}, "run_times": {"this_property": ["r²SCAN single point with electric field gradients (24 atoms, 180 k-points): 23 s on 4 vCPUs (Intel Xeon).", "r²SCAN single point (24 atoms, 180 k-points): 20 s on 4 vCPUs (Intel Xeon).", "Together these used 2.9 vCPU-minutes."]}}